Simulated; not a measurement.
{"series": "Core levels after adsorption of compounds of Hf on bare CoSi₂(111), ending in a Si–Co–Si trilayer", "what_changes": "the ligands", "about": "These values are gathered from the members' own records, and the series may have further members that aren't given here. A pair of members is compared in the methods that have both. The methods disagree on it if two put it in opposite orders, each by more than any stated margin, and it's otherwise too close to tell if one is within that margin. Signs are counted likewise. A percentage is null where the mean size is within the margin. Agreement between methods doesn't show that they're right.", "quantities": [{"quantity": "Hf 4f7/2 binding energy from the Fermi level, in eV", "methods_and_checks": ["Plane-wave PAW DFT in VASP 6.6.1, as the difference of total energies with and without a core hole, corrected on a surface for the hole's periodic images. Each functional takes the same structure, which r²SCAN+rVV10 in our DFT code relaxed, mostly from a learned potential's proposal. Each element's binding energies are tied to one measured line, so the functionals' agreement on their size shows little, and it's their changes between members that test them. The runs have a frozen core, and on our test molecules r²SCAN's 2p shifts of Al, Si, P and S were on average 6 to 7% larger than all-electron PySCF's, by up to 0.6 eV, and some metals' were off by as large a share or more. A small shift whose initial- and final-state parts nearly cancel can be off by a larger one. A member with unlike atoms of an element gives the sort that its note names. Unless the quantity names an element, that atom can be of another element from one member to the next, as the one that binds comes first. Outside metals each face has its own zero, its vacuum level, so a change of binding energy between faces includes that of their potentials, and spectra wouldn't show it as it stands. Members can differ in their site and coverage, and their own records have the known errors."], "members": [{"member": "HfCl4", "note": "4f7/2 of Hf in HfCl4, bonded to 4 Cl, and to Co and 2 Si of the surface; its sort is unchecked against measurements", "r²SCAN": 16.04, "RPBE": 15.89, "PBEsol": 15.8}, {"member": "HfI4", "note": "4f7/2 of Hf in HfI4, bonded to 4 I, and to Co and 3 Si of the surface; its sort is unchecked against measurements", "r²SCAN": 15.86, "RPBE": 15.71, "PBEsol": 15.66}, {"member": "Hf(NMe2)4", "note": "4f7/2 of Hf in Hf(NMe2)4, bonded to 4 N, and to 3 Co of the surface; its sort is unchecked against measurements", "r²SCAN": 15.8, "RPBE": 15.69, "PBEsol": 15.59}, {"member": "HfCp(NMe2)3", "note": "4f7/2 of Hf in HfCp(NMe2)3, bonded to 3 N and C, and to 3 Co and Si of the surface; its own record has a doubt; its sort is unchecked against measurements", "r²SCAN": 15.93, "RPBE": 15.81, "PBEsol": 15.73}, {"member": "Hf(NEtMe)4", "note": "4f7/2 of Hf in Hf(NEtMe)4, bonded to 4 N, and to 3 Co of the surface; its sort is unchecked against measurements", "r²SCAN": 15.86, "RPBE": 15.75, "PBEsol": 15.65}], "agreement": {"margin": 0.1, "all methods": {"on_each_member's_sign": {"agree": 5, "disagree": 0}, "on_each_pair's_order": {"agree": 4, "disagree": 0, "too_close_to_tell": 6}}, "RPBE against r²SCAN": {"on_each_member's_sign": {"agree": 5, "disagree": 0}, "on_each_pair's_order": {"agree": 4, "disagree": 0, "too_close_to_tell": 6}, "mean_difference": -0.128, "mean_absolute_difference_as_percent_of_the_mean_size": 0.8, "mean_absolute_difference_in_changes_between_members_as_percent_of_their_mean_size": 21.8}, "PBEsol against r²SCAN": {"on_each_member's_sign": {"agree": 5, "disagree": 0}, "on_each_pair's_order": {"agree": 4, "disagree": 0, "too_close_to_tell": 6}, "mean_difference": -0.212, "mean_absolute_difference_as_percent_of_the_mean_size": 1.3, "mean_absolute_difference_in_changes_between_members_as_percent_of_their_mean_size": 16.4}}}, {"quantity": "shift of the named atom's line from the free molecule's, in eV", "methods_and_checks": ["Plane-wave PAW DFT in VASP 6.6.1, as the difference of total energies with and without a core hole, corrected on a surface for the hole's periodic images. Each functional takes the same structure, which r²SCAN+rVV10 in our DFT code relaxed, mostly from a learned potential's proposal. Each element's binding energies are tied to one measured line, so the functionals' agreement on their size shows little, and it's their changes between members that test them. The runs have a frozen core, and on our test molecules r²SCAN's 2p shifts of Al, Si, P and S were on average 6 to 7% larger than all-electron PySCF's, by up to 0.6 eV, and some metals' were off by as large a share or more. A small shift whose initial- and final-state parts nearly cancel can be off by a larger one. A member with unlike atoms of an element gives the sort that its note names. Unless the quantity names an element, that atom can be of another element from one member to the next, as the one that binds comes first. Outside metals each face has its own zero, its vacuum level, so a change of binding energy between faces includes that of their potentials, and spectra wouldn't show it as it stands. Members can differ in their site and coverage, and their own records have the known errors."], "members": [{"member": "HfCl4", "note": "4f7/2 of Hf in HfCl4, bonded to 4 Cl, and to Co and 2 Si of the surface; counted from free HfCl4's Hf bonded to 4 Cl; its sort is unchecked against measurements", "r²SCAN": -2.94, "RPBE": -2.97, "PBEsol": -2.89}, {"member": "HfI4", "note": "4f7/2 of Hf in HfI4, bonded to 4 I, and to Co and 3 Si of the surface; counted from free HfI4's Hf bonded to 4 I; its sort is unchecked against measurements", "r²SCAN": -2.14, "RPBE": -2.15, "PBEsol": -2.1}, {"member": "Hf(NMe2)4", "note": "4f7/2 of Hf in Hf(NMe2)4, bonded to 4 N, and to 3 Co of the surface; counted from free Hf(NMe2)4's Hf bonded to 4 N; its sort is unchecked against measurements", "r²SCAN": 0.9, "RPBE": 0.74, "PBEsol": 0.87}, {"member": "HfCp(NMe2)3", "note": "4f7/2 of Hf in HfCp(NMe2)3, bonded to 3 N and C, and to 3 Co and Si of the surface; counted from free HfCp(NMe2)3's Hf bonded to 3 N and 5 C; its own record has a doubt; its sort is unchecked against measurements", "r²SCAN": 0.77, "RPBE": 0.63, "PBEsol": 0.76}, {"member": "Hf(NEtMe)4", "note": "4f7/2 of Hf in Hf(NEtMe)4, bonded to 4 N, and to 3 Co of the surface; counted from free Hf(NEtMe)4's Hf bonded to 4 N; its sort is unchecked against measurements", "r²SCAN": 1.01, "RPBE": 0.86, "PBEsol": 0.99}], "agreement": {"margin": 0.1, "all methods": {"on_each_member's_sign": {"agree": 5, "disagree": 0}, "on_each_pair's_order": {"agree": 10, "disagree": 0}}, "RPBE against r²SCAN": {"on_each_member's_sign": {"agree": 5, "disagree": 0}, "on_each_pair's_order": {"agree": 10, "disagree": 0}, "mean_difference": -0.098, "mean_absolute_difference_as_percent_of_the_mean_size": 6.3, "mean_absolute_difference_in_changes_between_members_as_percent_of_their_mean_size": 3.8}, "PBEsol against r²SCAN": {"on_each_member's_sign": {"agree": 5, "disagree": 0}, "on_each_pair's_order": {"agree": 10, "disagree": 0}, "mean_difference": 0.006, "mean_absolute_difference_as_percent_of_the_mean_size": 1.9, "mean_absolute_difference_in_changes_between_members_as_percent_of_their_mean_size": 2.0}}}, {"quantity": "shift from the substrate's own line, of a surface atom that the species has changed, in eV", "methods_and_checks": ["Plane-wave PAW DFT in VASP 6.6.1, as the difference of total energies with and without a core hole, corrected on a surface for the hole's periodic images. Each functional takes the same structure, which r²SCAN+rVV10 in our DFT code relaxed, mostly from a learned potential's proposal. Each element's binding energies are tied to one measured line, so the functionals' agreement on their size shows little, and it's their changes between members that test them. The runs have a frozen core, and on our test molecules r²SCAN's 2p shifts of Al, Si, P and S were on average 6 to 7% larger than all-electron PySCF's, by up to 0.6 eV, and some metals' were off by as large a share or more. A small shift whose initial- and final-state parts nearly cancel can be off by a larger one. A member with unlike atoms of an element gives the sort that its note names. Unless the quantity names an element, that atom can be of another element from one member to the next, as the one that binds comes first. Outside metals each face has its own zero, its vacuum level, so a change of binding energy between faces includes that of their potentials, and spectra wouldn't show it as it stands. Members can differ in their site and coverage, and their own records have the known errors."], "members": [{"member": "HfCl4", "note": "2p3/2 of surface Si bonded to 3 Co and 2 Si, and to Cl and Hf of the species; its sort is unchecked against measurements", "r²SCAN": 0.04, "RPBE": 0.01, "PBEsol": 0.03}, {"member": "HfI4", "note": "2p3/2 of surface Si bonded to 3 Co and 2 Si, and to I and Hf of the species; its sort is unchecked against measurements", "r²SCAN": -0.32, "RPBE": -0.32, "PBEsol": -0.29}, {"member": "Hf(NMe2)4", "note": "2p3/2 of surface Co bonded to 7 Si, and to Hf of the species; its sort is unchecked against measurements", "r²SCAN": -0.17, "RPBE": -0.16, "PBEsol": -0.16}, {"member": "HfCp(NMe2)3", "note": "2p3/2 of surface Si bonded to 3 Co and 2 Si, and to N of the species; its own record has a doubt; its sort is unchecked against measurements", "r²SCAN": 0.0, "RPBE": -0.02, "PBEsol": -0.03}, {"member": "Hf(NEtMe)4", "note": "2p3/2 of surface Co bonded to 7 Si, and to Hf of the species; its sort is unchecked against measurements", "r²SCAN": -0.17, "RPBE": -0.17, "PBEsol": -0.16}], "agreement": {"margin": 0.1, "all methods": {"on_each_member's_sign": {"agree": 3, "disagree": 0, "too_close_to_tell": 2}, "on_each_pair's_order": {"agree": 8, "disagree": 0, "too_close_to_tell": 2}}, "RPBE against r²SCAN": {"on_each_member's_sign": {"agree": 3, "disagree": 0, "too_close_to_tell": 2}, "on_each_pair's_order": {"agree": 8, "disagree": 0, "too_close_to_tell": 2}, "mean_difference": -0.008, "mean_absolute_difference_as_percent_of_the_mean_size": 8.6, "mean_absolute_difference_in_changes_between_members_as_percent_of_their_mean_size": 11.2}, "PBEsol against r²SCAN": {"on_each_member's_sign": {"agree": 3, "disagree": 0, "too_close_to_tell": 2}, "on_each_pair's_order": {"agree": 8, "disagree": 0, "too_close_to_tell": 2}, "mean_difference": 0.002, "mean_absolute_difference_as_percent_of_the_mean_size": 12.9, "mean_absolute_difference_in_changes_between_members_as_percent_of_their_mean_size": 15.7}}}, {"quantity": "N 1s binding energy from the Fermi level, in eV", "methods_and_checks": ["Plane-wave PAW DFT in VASP 6.6.1, as the difference of total energies with and without a core hole, corrected on a surface for the hole's periodic images. Each functional takes the same structure, which r²SCAN+rVV10 in our DFT code relaxed, mostly from a learned potential's proposal. Each element's binding energies are tied to one measured line, so the functionals' agreement on their size shows little, and it's their changes between members that test them. The runs have a frozen core, and on our test molecules r²SCAN's 2p shifts of Al, Si, P and S were on average 6 to 7% larger than all-electron PySCF's, by up to 0.6 eV, and some metals' were off by as large a share or more. A small shift whose initial- and final-state parts nearly cancel can be off by a larger one. A member with unlike atoms of an element gives the sort that its note names. Unless the quantity names an element, that atom can be of another element from one member to the next, as the one that binds comes first. Outside metals each face has its own zero, its vacuum level, so a change of binding energy between faces includes that of their potentials, and spectra wouldn't show it as it stands. Members can differ in their site and coverage, and their own records have the known errors."], "members": [{"member": "Hf(NMe2)4", "note": "1s of N in Hf(NMe2)4, bonded to 2 C and Hf, and to Si of the surface; its sort is unchecked against measurements", "r²SCAN": 398.94, "RPBE": 398.99, "PBEsol": 399.13}, {"member": "HfCp(NMe2)3", "note": "1s of N in HfCp(NMe2)3, bonded to 2 C and Hf, and to Si of the surface; its own record has a doubt; its sort is unchecked against measurements", "r²SCAN": 398.93, "RPBE": 398.96, "PBEsol": 399.11}, {"member": "Hf(NEtMe)4", "note": "1s of N in Hf(NEtMe)4, bonded to 2 C and Hf, and to Si of the surface; its sort is unchecked against measurements", "r²SCAN": 398.85, "RPBE": 398.9, "PBEsol": 399.05}], "agreement": {"margin": 0.1, "all methods": {"on_each_member's_sign": {"agree": 3, "disagree": 0}, "on_each_pair's_order": {"agree": 0, "disagree": 0, "too_close_to_tell": 3}}, "RPBE against r²SCAN": {"on_each_member's_sign": {"agree": 3, "disagree": 0}, "on_each_pair's_order": {"agree": 0, "disagree": 0, "too_close_to_tell": 3}, "mean_difference": 0.0433, "mean_absolute_difference_as_percent_of_the_mean_size": 0.0, "mean_absolute_difference_in_changes_between_members_as_percent_of_their_mean_size": null}, "PBEsol against r²SCAN": {"on_each_member's_sign": {"agree": 3, "disagree": 0}, "on_each_pair's_order": {"agree": 0, "disagree": 0, "too_close_to_tell": 3}, "mean_difference": 0.19, "mean_absolute_difference_as_percent_of_the_mean_size": 0.0, "mean_absolute_difference_in_changes_between_members_as_percent_of_their_mean_size": null}}}, {"quantity": "C 1s binding energy from the Fermi level, in eV", "methods_and_checks": ["Plane-wave PAW DFT in VASP 6.6.1, as the difference of total energies with and without a core hole, corrected on a surface for the hole's periodic images. Each functional takes the same structure, which r²SCAN+rVV10 in our DFT code relaxed, mostly from a learned potential's proposal. Each element's binding energies are tied to one measured line, so the functionals' agreement on their size shows little, and it's their changes between members that test them. The runs have a frozen core, and on our test molecules r²SCAN's 2p shifts of Al, Si, P and S were on average 6 to 7% larger than all-electron PySCF's, by up to 0.6 eV, and some metals' were off by as large a share or more. A small shift whose initial- and final-state parts nearly cancel can be off by a larger one. A member with unlike atoms of an element gives the sort that its note names. Unless the quantity names an element, that atom can be of another element from one member to the next, as the one that binds comes first. Outside metals each face has its own zero, its vacuum level, so a change of binding energy between faces includes that of their potentials, and spectra wouldn't show it as it stands. Members can differ in their site and coverage, and their own records have the known errors."], "members": [{"member": "Hf(NMe2)4", "note": "1s of C in Hf(NMe2)4, bonded to 3 H and N; its sort is unchecked against measurements", "r²SCAN": 285.42, "RPBE": 285.42, "PBEsol": 285.4}, {"member": "HfCp(NMe2)3", "note": "1s of C in HfCp(NMe2)3, bonded to 3 H and N; its own record has a doubt; its sort is unchecked against measurements", "r²SCAN": 285.33, "RPBE": 285.32, "PBEsol": 285.29}, {"member": "Hf(NEtMe)4", "note": "1s of C in Hf(NEtMe)4, bonded to 3 H and N; its sort is unchecked against measurements", "r²SCAN": 285.39, "RPBE": 285.39, "PBEsol": 285.37}], "agreement": {"margin": 0.1, "all methods": {"on_each_member's_sign": {"agree": 3, "disagree": 0}, "on_each_pair's_order": {"agree": 0, "disagree": 0, "too_close_to_tell": 3}}, "RPBE against r²SCAN": {"on_each_member's_sign": {"agree": 3, "disagree": 0}, "on_each_pair's_order": {"agree": 0, "disagree": 0, "too_close_to_tell": 3}, "mean_difference": -0.00333, "mean_absolute_difference_as_percent_of_the_mean_size": 0.0, "mean_absolute_difference_in_changes_between_members_as_percent_of_their_mean_size": null}, "PBEsol against r²SCAN": {"on_each_member's_sign": {"agree": 3, "disagree": 0}, "on_each_pair's_order": {"agree": 0, "disagree": 0, "too_close_to_tell": 3}, "mean_difference": -0.0267, "mean_absolute_difference_as_percent_of_the_mean_size": 0.0, "mean_absolute_difference_in_changes_between_members_as_percent_of_their_mean_size": null}}}]}